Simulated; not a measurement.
{"material": "amorphous ZrO₂ on monolayer MoS₂", "family": "amorphous insulators on monolayer channels", "design": {"channel": "MoS2", "host": "Zr", "guest": null, "share": 0.4, "nitrogen": 0}, "what": "one periodic stack of amorphous ZrO₂ and monolayer MoS₂, with two interfaces", "formula": "Mo12Zr37H8O78S24", "method": "A stack is periodic, with one perfect trigonal prismatic sheet of 12 formula units between the two faces of a film of the insulator. The film was melted and quenched alone by the learned potential PET-MAD, with every mass set to 25 u, and four hydrogens on each face, which extra anions balance (two H₂O in an oxide). Restraints kept it within 21 Å, the anions apart, and each hydrogen on an anion near its face. That potential, with D3's dispersion, laid the sheet on the film and set the stack's height. Then r²SCAN+rVV10 relaxed its atoms for up to about eight steps at Γ, and r²SCAN at one other k-point lined up the sheet and the film's middle by the potentials at their atoms. The insulator's edges are medians over 6 cells of the glass alone, which PET-MAD quenched and r²SCAN relaxed. They are from PBE0 with 1/ε∞ of exact exchange, in one snapshot of PET-MAD's zero-point and 300 K vibrations. The sheet is cut from the 2H crystal, as r²SCAN+rVV10 relaxes that. Its edges are the free sheet's in HSE06, each moved as spin–orbit coupling moves r²SCAN's. The code is our DFT code, but for the crystal, the spin–orbit shifts and the glass's ε∞, which are VASP's.", "check_against_measurements": {"summary": "This method failed its check, against 20 barriers for holes by photoemission on MoS₂ and WS₂ of one or more layers. A change of insulator was 1.31 eV off (root mean square), where 0.5 was allowed and predicting no change gives 1.28. The values were 1.0 eV off, and the worst, one each of TiO₂ and ZnO, 2.5 eV. Three changes of channel on silica were 0.95 eV off, against 0.57. Six conduction edges by internal photoemission were from 0.4 eV too low to 1.4 eV too high. These figures are from before hydrogen was tethered to the anions in the melt. The channel's gap, which the barrier for electrons subtracts, is unchecked, as are the density, the permittivity and the bonds.", "properties": {}}, "caveats": ["The barriers rest on the dipoles of the film's faces, which the potential and the assumed amount of hydrogen set, and the standard errors leave that out. The potential feels no long-range field, and nothing keeps a film unpolarised. So a stack's barriers are for the film's middle, between faces whose own can differ by 2 eV. An insulator that is grown on a sheet may meet it quite differently, and its screening of the sheet's gap isn't included.", "A stack has a gap if r²SCAN gives it over 0.3 eV at its one k-point. The others are averaged in, and the mean is unsound if they are the majority.", "By our own rule, a cell is partly crystallised if its cations' strongest Bragg peak is over half a perfect crystal's. Glassy ones have 0.15 to 0.4 of it, and some lie between.", "The hybrid's gaps of these glasses can miss those of real films by about 2 eV either way. Silica's is 9.9 eV against a measured 8.9 (Afanas'ev and Stesmans, 2000).", "The quick quench leaves defects in some films, such as molecules of water, or silicon with under four anions."], "against_photoemission": "In this design's mean, the barrier for holes is 1.17 eV below one group's measured value. In this design's estimate for four sheets, against channels of more than one layer, the barrier for holes is 0.57 eV above one group's measured value. Those two groups' measurements conflict by about 1.7 eV, once the calculated change with thickness is allowed for.", "this_stack": {"electron_barrier_ev": 1.418, "hole_barrier_ev": 1.941, "r2scan_gap_at_one_k_point_ev": 2.115}, "mean_of_all_stacks": {"electron_barrier_ev": 1.768, "hole_barrier_ev": 1.591, "percent_with_a_gap": 100.0}, "partly_crystallised": false, "strongest_bragg_peak_of_the_cations": 0.306, "closest_pair_across_without_hydrogen": {"atoms": "S–O", "angstrom": 2.95}, "hydrogens_on_no_anion": 0, "quench_ps": 14.1, "structure_from_learned_potential": {"lattice_angstrom": [[11.0, 0.0, 0.0], [-5.5, 9.526, 0.0], [0.0, 0.0, 23.705]], "sites_fractional": [["Mo", 0.14, 0.6554, 0.0558], ["S", 0.8069, 0.3238, 0.9894], ["S", 0.8075, 0.3216, 0.1206], ["Mo", 0.3088, 0.9902, 0.0552], ["S", 0.9717, 0.6534, 0.9912], ["S", 0.9739, 0.6561, 0.1217], ["Mo", 0.14, 0.1552, 0.0542], ["S", 0.8074, 0.821, 0.9895], ["S", 0.8076, 0.8236, 0.1206], ["Mo", 0.3081, 0.4901, 0.0548], ["S", 0.9737, 0.156, 0.9885], ["S", 0.9729, 0.1556, 0.1191], ["Mo", 0.4761, 0.8231, 0.0554], ["S", 0.1415, 0.4911, 0.9893], ["S", 0.1405, 0.4884, 0.1205], ["Mo", 0.475, 0.3225, 0.055], ["S", 0.1409, 0.9875, 0.9895], ["S", 0.1413, 0.9904, 0.1204], ["Mo", 0.6406, 0.6556, 0.0555], ["S", 0.3085, 0.3233, 0.9892], ["S", 0.3059, 0.3215, 0.1195], ["Mo", 0.8067, 0.9888, 0.0542], ["S", 0.4753, 0.6566, 0.9895], ["S", 0.4742, 0.6558, 0.1209], ["Mo", 0.6409, 0.1561, 0.0547], ["S", 0.3089, 0.8222, 0.9909], ["S", 0.3084, 0.8236, 0.1208], ["Mo", 0.8064, 0.4886, 0.0562], ["S", 0.4745, 0.1558, 0.9893], ["S", 0.4751, 0.1564, 0.1207], ["Mo", 0.9736, 0.8215, 0.0556], ["S", 0.6418, 0.4898, 0.99], ["S", 0.6403, 0.4895, 0.1213], ["Mo", 0.9737, 0.3229, 0.0543], ["S", 0.6404, 0.9894, 0.9889], ["S", 0.6422, 0.9913, 0.1203], ["O", 0.8041, 0.1122, 0.8272], ["O", 0.8811, 0.5511, 0.3779], ["Zr", 0.5981, 0.97, 0.808], ["O", 0.1771, 0.5515, 0.3748], ["O", 0.7102, 0.2229, 0.5963], ["O", 0.93, 0.3767, 0.6575], ["O", 0.4623, 0.4295, 0.6468], ["O", 0.9986, 0.6315, 0.7189], ["Zr", 0.2562, 0.2272, 0.2822], ["O", 0.1284, 0.1764, 0.8056], ["O", 0.5862, 0.4443, 0.3596], ["O", 0.4045, 0.8658, 0.7577], ["O", 0.0217, 0.7136, 0.484], ["O", 0.2057, 0.3976, 0.6224], ["Zr", 0.0406, 0.9589, 0.6332], ["O", 0.8287, 0.7845, 0.6259], ["O", 0.6767, 0.8754, 0.2428], ["O", 0.9169, 0.646, 0.8235], ["O", 0.3009, 0.4833, 0.452], ["O", 0.3944, 0.6161, 0.5646], ["O", 0.1273, 0.7316, 0.8877], ["Zr", 0.8573, 0.6838, 0.536], ["Zr", 0.9637, 0.0957, 0.5222], ["O", 0.7157, 0.6348, 0.459], ["Zr", 0.8841, 0.4021, 0.5641], ["O", 0.8031, 0.4726, 0.5045], ["Zr", 0.0085, 0.2433, 0.6491], ["O", 0.6415, 0.5769, 0.5643], ["Zr", 0.6923, 0.4407, 0.4262], ["O", 0.4035, 0.8638, 0.3658], ["O", 0.7949, 0.0474, 0.4712], ["Zr", 0.9266, 0.7303, 0.3305], ["Zr", 0.5752, 0.9066, 0.3043], ["O", 0.5803, 0.6873, 0.6777], ["Zr", 0.1543, 0.3342, 0.3915], ["O", 0.0204, 0.4303, 0.4793], ["Zr", 0.5005, 0.5373, 0.5008], ["Zr", 0.2221, 0.8338, 0.5205], ["O", 0.7013, 0.9369, 0.3754], ["Zr", 0.5085, 0.0293, 0.5879], ["Zr", 0.1213, 0.0065, 0.4145], ["Zr", 0.2935, 0.7787, 0.8332], ["O", 0.4483, 0.9802, 0.504], ["Zr", 0.708, 0.2327, 0.689], ["O", 0.9516, 0.9523, 0.7142], ["O", 0.0598, 0.8153, 0.5808], ["O", 0.4853, 0.1099, 0.6623], ["O", 0.7707, 0.6641, 0.7337], ["Zr", 0.757, 0.1422, 0.3941], ["O", 0.3291, 0.0843, 0.3907], ["O", 0.7467, 0.6701, 0.2879], ["Zr", 0.5426, 0.5461, 0.3062], ["O", 0.6928, 0.8797, 0.7555], ["O", 0.6011, 0.9304, 0.6239], ["O", 0.1315, 0.1451, 0.3522], ["Zr", 0.7486, 0.5004, 0.7784], ["O", 0.3898, 0.8691, 0.2596], ["O", 0.5893, 0.5059, 0.8114], ["O", 0.5029, 0.3607, 0.467], ["O", 0.6603, 0.1101, 0.3209], ["O", 0.1049, 0.192, 0.2304], ["O", 0.4448, 0.4021, 0.2407], ["O", 0.8213, 0.1175, 0.7014], ["O", 0.8654, 0.564, 0.6085], ["Zr", 0.7357, 0.9014, 0.6679], ["O", 0.3186, 0.0911, 0.2751], ["O", 0.0727, 0.3058, 0.7324], ["O", 0.1328, 0.1006, 0.5699], ["O", 0.9104, 0.8672, 0.3859], ["O", 0.4367, 0.1788, 0.5582], ["O", 0.4871, 0.7381, 0.8274], ["O", 0.0836, 0.8068, 0.2788], ["O", 0.3796, 0.1957, 0.7613], ["Zr", 0.375, 0.6879, 0.404], ["O", 0.1014, 0.5746, 0.5735], ["Zr", 0.0501, 0.5854, 0.4283], ["O", 0.1217, 0.8231, 0.3836], ["O", 0.8897, 0.8841, 0.507], ["O", 0.54, 0.7231, 0.4588], ["Zr", 0.4353, 0.1443, 0.4675], ["O", 0.4601, 0.9459, 0.867], ["Zr", 0.5591, 0.6558, 0.7735], ["O", 0.6454, 0.2304, 0.4327], ["Zr", 0.6833, 0.5675, 0.6501], ["O", 0.847, 0.3632, 0.7726], ["O", 0.3126, 0.4032, 0.3323], ["O", 0.2215, 0.6193, 0.6817], ["Zr", 0.197, 0.4714, 0.5323], ["O", 0.994, 0.2821, 0.5603], ["O", 0.3207, 0.3657, 0.5353], ["Zr", 0.1036, 0.6956, 0.6412], ["O", 0.1863, 0.1729, 0.6722], ["O", 0.0983, 0.1745, 0.4568], ["Zr", 0.3687, 0.0211, 0.734], ["O", 0.9226, 0.9021, 0.8197], ["Zr", 0.3734, 0.5758, 0.6498], ["O", 0.9034, 0.0434, 0.6128], ["O", 0.2214, 0.0025, 0.4868], ["O", 0.1958, 0.888, 0.7936], ["O", 0.3695, 0.504, 0.7402], ["O", 0.4993, 0.6913, 0.3365], ["Zr", 0.2751, 0.9217, 0.319], ["O", 0.593, 0.1245, 0.7588], ["Zr", 0.2674, 0.2849, 0.7477], ["O", 0.171, 0.5728, 0.8101], ["Zr", 0.9308, 0.0827, 0.7781], ["O", 0.306, 0.852, 0.5997], ["Zr", 0.7493, 0.8462, 0.4392], ["O", 0.6851, 0.4066, 0.6987], ["Zr", 0.3301, 0.2571, 0.5981], ["Zr", 0.0706, 0.4923, 0.743], ["O", 0.154, 0.8936, 0.6856], ["O", 0.2506, 0.6981, 0.4708], ["Zr", 0.0061, 0.8139, 0.7598], ["O", 0.9529, 0.2725, 0.3763], ["H", 0.005, 0.1315, 0.2315], ["H", 0.3776, 0.8741, 0.2195], ["H", 0.7264, 0.8244, 0.2394], ["H", 0.4956, 0.3904, 0.21], ["H", 0.8279, 0.2856, 0.7986], ["H", 0.9551, 0.9136, 0.8581], ["H", 0.1326, 0.8132, 0.9051], ["H", 0.9954, 0.6691, 0.8528]]}, "structure_after_r2scan": {"lattice_angstrom": [[11.0, 0.0, 0.0], [-5.5, 9.526, 0.0], [0.0, 0.0, 23.705]], "sites_fractional": [["Mo", 0.1164, 0.6038, 0.0572], ["S", 0.7835, 0.2716, 0.9907], ["S", 0.783, 0.2695, 0.1226], ["Mo", 0.2838, 0.9379, 0.0566], ["S", 0.9489, 0.6025, 0.9916], ["S", 0.9499, 0.6041, 0.1234], ["Mo", 0.1161, 0.1042, 0.0565], ["S", 0.783, 0.77, 0.9909], ["S", 0.7833, 0.7713, 0.1229], ["Mo", 0.2833, 0.4377, 0.057], ["S", 0.9495, 0.1041, 0.9904], ["S", 0.9486, 0.1032, 0.122], ["Mo", 0.4514, 0.7713, 0.0571], ["S", 0.117, 0.4382, 0.9909], ["S", 0.1161, 0.4368, 0.1229], ["Mo", 0.4494, 0.2702, 0.0566], ["S", 0.1159, 0.9372, 0.9911], ["S", 0.1167, 0.9379, 0.1227], ["Mo", 0.6165, 0.6042, 0.0571], ["S", 0.2831, 0.2714, 0.9908], ["S", 0.2825, 0.2697, 0.1223], ["Mo", 0.7829, 0.9373, 0.0565], ["S", 0.4504, 0.6042, 0.9911], ["S", 0.4503, 0.6045, 0.1232], ["Mo", 0.6163, 0.1041, 0.0561], ["S", 0.2852, 0.7701, 0.9919], ["S", 0.2841, 0.7717, 0.1227], ["Mo", 0.7834, 0.4371, 0.0574], ["S", 0.4496, 0.1044, 0.9904], ["S", 0.4502, 0.104, 0.1225], ["Mo", 0.9495, 0.7701, 0.0571], ["S", 0.617, 0.4376, 0.9912], ["S", 0.6161, 0.4368, 0.1227], ["Mo", 0.9499, 0.2707, 0.0565], ["S", 0.6167, 0.9372, 0.9904], ["S", 0.6171, 0.9389, 0.1224], ["O", 0.8076, 0.1228, 0.8276], ["O", 0.8932, 0.5683, 0.3774], ["Zr", 0.6002, 0.9799, 0.8096], ["O", 0.1882, 0.5741, 0.3734], ["O", 0.7148, 0.2377, 0.5981], ["O", 0.9378, 0.3916, 0.6583], ["O", 0.4725, 0.446, 0.6451], ["O", 0.0096, 0.6483, 0.7165], ["Zr", 0.2516, 0.2442, 0.2825], ["O", 0.1322, 0.1892, 0.8056], ["O", 0.5935, 0.4608, 0.3609], ["O", 0.4071, 0.8787, 0.7593], ["O", 0.033, 0.7355, 0.4808], ["O", 0.2145, 0.4107, 0.6206], ["Zr", 0.0479, 0.9742, 0.6322], ["O", 0.8369, 0.8006, 0.6257], ["O", 0.707, 0.8987, 0.2469], ["O", 0.9218, 0.6579, 0.8213], ["O", 0.3214, 0.5071, 0.4509], ["O", 0.406, 0.6325, 0.5639], ["O", 0.1246, 0.7441, 0.8885], ["Zr", 0.8685, 0.7027, 0.5338], ["Zr", 0.9694, 0.1133, 0.5212], ["O", 0.7282, 0.6514, 0.4587], ["Zr", 0.8871, 0.4154, 0.5682], ["O", 0.8312, 0.4898, 0.5005], ["Zr", 0.0178, 0.2588, 0.6486], ["O", 0.655, 0.5927, 0.5633], ["Zr", 0.7043, 0.4578, 0.4254], ["O", 0.4138, 0.8822, 0.3637], ["O", 0.8055, 0.0657, 0.4687], ["Zr", 0.9362, 0.7439, 0.329], ["Zr", 0.5848, 0.9224, 0.3012], ["O", 0.5887, 0.7023, 0.6774], ["Zr", 0.1562, 0.3553, 0.3941], ["O", 0.0543, 0.4344, 0.4683], ["Zr", 0.5124, 0.5557, 0.4995], ["Zr", 0.23, 0.8523, 0.5183], ["O", 0.705, 0.9513, 0.3742], ["Zr", 0.5135, 0.0435, 0.5874], ["Zr", 0.1313, 0.0266, 0.4128], ["Zr", 0.2926, 0.7936, 0.8345], ["O", 0.4554, 0.9974, 0.5031], ["Zr", 0.7124, 0.2432, 0.6907], ["O", 0.9569, 0.966, 0.7135], ["O", 0.0682, 0.8315, 0.5794], ["O", 0.4914, 0.1199, 0.6634], ["O", 0.7774, 0.6756, 0.7336], ["Zr", 0.7627, 0.158, 0.3908], ["O", 0.3401, 0.1082, 0.3906], ["O", 0.7522, 0.6832, 0.2891], ["Zr", 0.5461, 0.5575, 0.3061], ["O", 0.6976, 0.8942, 0.755], ["O", 0.6093, 0.9469, 0.6236], ["O", 0.1336, 0.1644, 0.3537], ["Zr", 0.7501, 0.51, 0.7788], ["O", 0.4014, 0.8876, 0.256], ["O", 0.5927, 0.5193, 0.8108], ["O", 0.5194, 0.3791, 0.4693], ["O", 0.6673, 0.1253, 0.3175], ["O", 0.098, 0.2166, 0.2332], ["O", 0.4467, 0.4094, 0.2419], ["O", 0.8292, 0.1321, 0.7014], ["O", 0.8726, 0.5797, 0.6078], ["Zr", 0.7432, 0.9168, 0.6674], ["O", 0.3068, 0.1012, 0.2749], ["O", 0.0799, 0.321, 0.7319], ["O", 0.1394, 0.1172, 0.5697], ["O", 0.9193, 0.883, 0.3849], ["O", 0.442, 0.1918, 0.5594], ["O", 0.4951, 0.7529, 0.8276], ["O", 0.0912, 0.8086, 0.2765], ["O", 0.3859, 0.2108, 0.761], ["Zr", 0.3867, 0.7076, 0.4025], ["O", 0.1053, 0.5858, 0.5702], ["Zr", 0.059, 0.5971, 0.4289], ["O", 0.1325, 0.8467, 0.3808], ["O", 0.8973, 0.9011, 0.507], ["O", 0.5531, 0.7424, 0.4574], ["Zr", 0.4442, 0.1629, 0.4661], ["O", 0.4617, 0.9556, 0.8686], ["Zr", 0.5646, 0.6699, 0.7734], ["O", 0.6531, 0.2466, 0.4304], ["Zr", 0.6929, 0.5828, 0.6492], ["O", 0.853, 0.3763, 0.7718], ["O", 0.3178, 0.4206, 0.3336], ["O", 0.2291, 0.6319, 0.6795], ["Zr", 0.2085, 0.486, 0.5304], ["O", 0.9974, 0.2996, 0.5598], ["O", 0.3319, 0.3824, 0.534], ["Zr", 0.1153, 0.7121, 0.6391], ["O", 0.1935, 0.1889, 0.6723], ["O", 0.1076, 0.1936, 0.458], ["Zr", 0.373, 0.0351, 0.7346], ["O", 0.9253, 0.9131, 0.8188], ["Zr", 0.3833, 0.59, 0.6484], ["O", 0.91, 0.0597, 0.612], ["O", 0.2301, 0.0222, 0.486], ["O", 0.1986, 0.9025, 0.7938], ["O", 0.3759, 0.5183, 0.7391], ["O", 0.5063, 0.7071, 0.3339], ["Zr", 0.2809, 0.9345, 0.3157], ["O", 0.5969, 0.1372, 0.7604], ["Zr", 0.2724, 0.2993, 0.7487], ["O", 0.1776, 0.5894, 0.8088], ["Zr", 0.9339, 0.0949, 0.7784], ["O", 0.3126, 0.866, 0.5983], ["Zr", 0.76, 0.8643, 0.4371], ["O", 0.6925, 0.4195, 0.6982], ["Zr", 0.336, 0.2725, 0.5975], ["Zr", 0.0779, 0.5081, 0.7416], ["O", 0.1615, 0.909, 0.6846], ["O", 0.2595, 0.7159, 0.4696], ["Zr", 0.0098, 0.8262, 0.7583], ["O", 0.9569, 0.2887, 0.3719], ["H", 0.9977, 0.1723, 0.2361], ["H", 0.3812, 0.8818, 0.2162], ["H", 0.7448, 0.836, 0.2493], ["H", 0.4957, 0.3876, 0.2134], ["H", 0.8361, 0.3014, 0.7989], ["H", 0.9527, 0.9193, 0.8578], ["H", 0.1248, 0.8201, 0.909], ["H", 0.9969, 0.6815, 0.8523]]}, "definitions": "The barrier for holes is the channel's valence edge less the insulator's, and that for electrons is the insulator's conduction edge less the channel's. By our own rule, the glass's valence edge passes over one filled level for every 20 anions, which in oxides usually puts it 0.2 to 0.7 eV under the highest, and with nitrogen can put it further. Its conduction edge passes over up to as many empty levels that are spread over fewer than ten atoms.", "run_times": ["r²SCAN and HSE06 on the channel in our DFT code, 2 runs (3 to 12 atoms): 8 to 30 s each on 16 vCPUs (AMD EPYC, Intel Xeon).", "melt, quench and vibrations of the glass with PET-MAD, 6 runs (99 atoms): 888 to 1,535 s each on 4 vCPUs (AMD EPYC, Intel Xeon).", "r²SCAN relaxation of the glass in our DFT code, 6 runs (99 atoms): 70 to 394 s each on 16 vCPUs (AMD EPYC, Intel Xeon).", "levels of the glass in our DFT code, once with HSE06 and twice with dielectric-dependent PBE0, 6 runs (99 atoms): 195 to 486 s each on 16 vCPUs (AMD EPYC, Intel Xeon).", "melt and quench of the film with PET-MAD, 16 runs (123 atoms): 1,994 to 2,267 s each on 4 vCPUs (AMD EPYC).", "relaxation of the sheet on the film with PET-MAD and D3, 16 runs (159 atoms): 341 to 618 s each on 4 vCPUs (AMD EPYC).", "r²SCAN+rVV10 relaxation of the stack in our DFT code, 16 runs (159 atoms): 67 to 252 s each on 16 vCPUs (AMD EPYC, Intel Xeon)."]}